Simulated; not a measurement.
{"formula": "Sr2InSnO6", "space_group": "P2_1/c", "property": "magnetic ground state among collinear orders", "method": {"name": "r²SCAN", "program": "dft", "known_error": "On oxides and halides that come out as metals without a U in our tests, it told rightly whether a magnet has a net moment or is an antiferromagnet in 25 of 44, and gave moments to 32 of 38 that have no magnetic order. Its competing phases and elements may have used any of our builds. Put on one zero, their energies agreed within 0.13 meV per atom in nine of ten, but about one magnetic run in fifty ended in another state."}, "notes": ["The moments are spins alone, and a site's is that within a sphere whose radius is about 0.4 of its atom's shortest bond.", "A label such as O1 counts that element's sites, in the structure's order.", "The values with spin–orbit coupling rest on a further run, with no atom moved and the spins started along c. All the others leave it out.", "r²SCAN can give a metal moments that are too large, or that the real one lacks, and can choose the wrong order."], "caution": "Some of these results are doubtful; see the notes after them.", "structure": {"cell": {"a": 5.821, "b": 5.791, "c": 10.021, "beta": 125.23}, "sites": [["Sr", "4e", 0.2417, 0.0327, 0.7489], ["In", "2a", 0, 0, 0], ["Sn", "2d", 0.5, 0, 0.5], ["O", "4e", 0.1808, 0.2102, 0.46], ["O", "4e", 0.2475, 0.7221, 0.457], ["O", "4e", 0.3334, 0.0199, 0.2556]], "relaxed_in": "r²SCAN", "starting_structure": "a calculated one from the Alexandria database"}, "values": {"magnetic_order": "ferromagnetic", "kind_of_order_is_decided_in_this_method": true, "net_moment_μB_per_formula_unit": 1.0, "magnetisation_T": 0.084, "site_moments_μB": {"O1": 0.15, "O2": 0.17, "O3": 0.16}, "spin_polarisation_at_fermi_level_percent": -100, "whole_band_gap_of_the_insulating_spin_eV": 3.44, "with_spin_orbit": {"sizes_of_spin_moments_μB": {"O": 0.16}, "net_spin_moment_μB_per_formula_unit": 1.0}, "without_it_on_the_same_k_points": {"sizes_of_spin_moments_μB": {"O": 0.16}, "net_spin_moment_μB_per_formula_unit": 1.0}, "list_of_orders": [{"order": "parallel spins", "energy_meV_per_magnetic_atom": 0}, {"order": "no moments", "energy_meV_per_magnetic_atom": 8.6}]}, "ground_state": {"method": "r²SCAN", "program": "dft", "energy_above_hull_meV_per_atom": 104}, "notes_on_the_results": {"notes": ["By their coarse meshes of k-points, the list's energies can be several meV off.", "The polarisation is averaged over about 0.1 eV, and is negative since it favours the minority spin.", "This is the lowest state found from 32 collinear starts. The list's distances and energies, per O, are from rougher runs with fewer k-points, on the structure relaxed from parallel spins. With the two compared states relaxed and with the full k-points, the best other state lies 8.4 meV per O higher.", "It is a half-metal, with its gap in the majority spin. The crystal's carriers and moments are those of holes in its anions' p bands. A functional without exact exchange spreads such holes too far, and so can a hybrid on the same symmetric structure. A real crystal would probably trap them, on single anions or in bonds between two, and not be a magnetic metal."]}}